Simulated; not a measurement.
{"formula": "TaNb2VSe8", "space_group": "R3m", "property": "electric field gradients and quadrupole couplings", "method": {"name": "r²SCAN+rVV10", "program": "dft", "known_error": "In our tests on 74 crystals, none a known magnet or with a U, 83 quadrupole couplings lay typically 10% from the measured ones, but small ones can be far off, and in four salts with nearly degenerate d orbitals Fe's Mössbauer splittings were mostly 1.6 to 3 times too large."}, "notes": ["The gradients are for atoms at rest. Vzz is the tensor's principal value of largest size. A coupling is the size of eQVzz/h, for the isotope's tabulated quadrupole moment Q (Stone, IAEA, INDC(NDS)-0833, 2021). A site's number counts its element's sites in the structure's order.", "Spin–orbit coupling is left out, which can move the gradients at and beside Ta. In our tests it moved some heavy elements' by next to nothing, and Bi's in Bi₂Se₃ by over half.", "The gradients are those of the magnetic state, whose order, uneven filling of the orbitals or slight distortion can give a site a gradient or an asymmetry that the structure's symmetry forbids. Where it makes a site's atoms differ, the largest is given. An NQR line leaves out the hyperfine field of that order, which would split it.", "The remaining notes are on the crystal's structure and ground state.", "Without a U, r²SCAN+rVV10 can turn an insulating sulfide or selenide with moments into a metal, as r²SCAN did GaV₄S₈ in our tests, though most such metals had no gap in HSE06 either.", "r²SCAN+rVV10 can give a metal moments that are too large, or that the real one lacks, and can choose the wrong order."], "caution": "The crystal's structure or ground state is in some doubt; see the notes after the results.", "values": {"sites": {"Ta": {"Vzz_1e21_V_per_m2": -17.6, "asymmetry": 0.0, "isotope": "181Ta", "quadrupole_coupling_size_MHz": 1348, "highest_NQR_line_MHz": 289}, "Nb1": {"Vzz_1e21_V_per_m2": -7.76, "asymmetry": 0.0, "Vzz_axis": "along c", "isotope": "93Nb", "quadrupole_coupling_size_MHz": 60.0, "highest_NQR_line_MHz": 10.0}, "Nb2": {"Vzz_1e21_V_per_m2": -7.66, "asymmetry": 0.0, "Vzz_axis": "along c", "isotope": "93Nb", "quadrupole_coupling_size_MHz": 59.3, "highest_NQR_line_MHz": 9.88}, "V": {"Vzz_1e21_V_per_m2": -6.26, "asymmetry": 0.0, "isotope": "51V", "quadrupole_coupling_size_MHz": 7.87, "highest_NQR_line_MHz": 1.69}, "Se1": {"Vzz_1e21_V_per_m2": -9.23, "asymmetry": 0.0}, "Se2": {"Vzz_1e21_V_per_m2": -8.51, "asymmetry": 0.0}, "Se3": {"Vzz_1e21_V_per_m2": -5.7, "asymmetry": 0.0}, "Se4": {"Vzz_1e21_V_per_m2": -5.2, "asymmetry": 0.0}, "Se5": {"Vzz_1e21_V_per_m2": -5.71, "asymmetry": 0.0}, "Se6": {"Vzz_1e21_V_per_m2": -5.72, "asymmetry": 0.0}, "Se7": {"Vzz_1e21_V_per_m2": -5.3, "asymmetry": 0.0}, "Se8": {"Vzz_1e21_V_per_m2": -5.62, "asymmetry": 0.0}}}, "structure": {"cell": {"a": 3.441, "c": 77.075}, "sites": [["Ta", "3a", 0, 0, 0], ["Nb", "3a", 0, 0, 0.249], ["Nb", "3a", 0, 0, 0.4982], ["V", "3a", 0, 0, 0.7493], ["Se", "3a", 0, 0, 0.0625], ["Se", "3a", 0, 0, 0.1029], ["Se", "3a", 0, 0, 0.3117], ["Se", "3a", 0, 0, 0.355], ["Se", "3a", 0, 0, 0.5606], ["Se", "3a", 0, 0, 0.6042], ["Se", "3a", 0, 0, 0.8098], ["Se", "3a", 0, 0, 0.8533]], "relaxed_in": "r²SCAN+rVV10", "starting_structure": "a calculated one, made by putting other elements into a structure from the Materials Project or the Crystallography Open Database and relaxing it with the learned potential PET-OMat"}, "ground_state": {"method": "r²SCAN+rVV10", "program": "dft", "energy_above_hull_meV_per_atom": 19, "magnetic_order": "ferromagnetic", "kind_of_order_is_decided_in_this_method": false}, "notes_on_the_results": {"notes": ["By Löwdin's projections, Nb1's d orbitals hold 4.08 electrons, and dxy + dx²−y² − (dxz + dyz)/2 − dz² is −0.01, with z along the axis of Vzz; Nb2's d orbitals hold 4.08 electrons, and dxy + dx²−y² − (dxz + dyz)/2 − dz² is −0.01, with z along the axis of Vzz. These counts move charge from anions to cations, so they compare only between sites with like neighbours, and to about 0.03 electron. A positive imbalance makes Vzz more positive, but uneven p orbitals, which aren't counted, often outweigh it.", "At Ta, V, Se1, Se2, Se3, Se4, Se5, Se6, Se7 and Se8, a coarser mesh of k-points may change the gradient by up to a quarter, or by 0.04 × 10²¹ V/m² where it is small.", "The remaining notes are on the crystal's structure and ground state.", "The crystal's relaxation moved far from the starting structure.", "The magnetic order is undecided, since the lowest states are too close to rank with confidence."]}, "run_times": {"this_property": ["r²SCAN+rVV10 single point with electric field gradients, 2 runs (12 atoms, spin-polarised): 84 s (392 k-points) and 2.3 min (722 k-points) on 16 vCPUs (AMD EPYC).", "r²SCAN+rVV10 single point (12 atoms, 392 k-points, spin-polarised): 1.7 min on 16 vCPUs (AMD EPYC).", "Together these used 87 vCPU-minutes."]}}